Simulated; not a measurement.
{"step": "Mo(HBr)(NH2)Br2* → Mo(NH2)Br2* + HBr*", "face": "β-Mo₂N(001)", "about": "Part of a network of reactions for the thermal atomic layer deposition of Mo2N on itself. The slab was cut from the crystal at rev-vdW-DF2's lattice (a = 4.244, c = 7.987 Å), and is 10.3 Å thick, with its lowest 67% of atoms held and Mo and N outermost. In rev-vdW-DF2 it had the lowest surface energy of 12 endings with the film's own formula, of 8 low-index faces that aren't polar, each in its smallest cell. In rev-vdW-DF2's tests of this slab with Cl, CO and an adatom, a finer k-mesh than the energies' moved an energy of adsorption by up to 0.03 eV (1.3%), a wider cell (where the site was the same) by 0.01 eV (0.4%), and more held layers by 0.01 eV (0.6%), where the percentages are of those energies' mean size. In rev-vdW-DF2 3.5% of the bulk crystal's phonon modes are imaginary, down to 125i cm⁻¹, so it may distort, though this slab didn't. By that functional's static energies this ending would take up more N wherever the film is stable, so a lone fragment here binds to a face that would probably be partly covered. Vibrations are taken on a rigid slab, so by the reduced mass the stretch of a bond to one of its N, other than H's, can be a quarter or more too low. The film is taken to be this form of the crystal, though it may grow in another, or be amorphous.", "method": "Plane-wave PAW DFT in our DFT code. rev-vdW-DF2 made the structures and vibrations, from starts that learned potentials proposed, and r²SCAN+rVV10, optB88-vdW and RPBE are single points on those structures. optB88-vdW is close kin to rev-vdW-DF2, so their agreement shows little, and RPBE has no dispersion, so it binds large fragments too weakly. A star marks what is adsorbed. Each fragment is alone in its cell on a clean face, where a film that grows is crowded and rough. Energies are electronic, with no zero-point energy unless they say so. The slab is Mo72N36, with its lowest 72 atoms held, in a cell of 1.08 nm² by 27.5 Å, with a dipole correction. Its k-mesh is 2×2 shifted for structures and 3×3 shifted for energies, which are extrapolated from a Gaussian smearing of 0.2 eV. Each energy had a search for lower electronic states. rev-vdW-DF2's also tested for a magnet, and the other methods have spin only where it found one. Wavenumbers are with the slab held still, so by the reduced mass the stretch of a bond to one of its atoms is too low, by up to about half where that atom is much the lighter. Reactants and products are each at their lowest found, and apart, from runs that aren't among those timed here. Atoms count as bonded within 1.22 times the sum of their covalent radii plus 0.1 Å, and hollows of different stacking aren't told apart.", "search": "The learned potential PET-MAD began 36 scans and 80 guesses with the bonds half made, and refined the lowest, which it also tried at 24 other places. Another learned potential climbed from 32 copies of the lowest tops. DFT tried 2 of the lowest paths, and a lower one may exist. Moves between sites and conformers are taken to be faster than the step. One calculator jumped between all these structures, which is the likely cause of any warning on its trajectory's energy.", "known_errors": ["Against 15 barriers of small molecules on Ru, Rh, Ir and NiAl, derived from measurements (three are those of functionals that match molecular beams, one of them RPBE), the mean absolute error was 0.41 eV (46% of the mean size) in rev-vdW-DF2, 0.50 (55%) in r²SCAN+rVV10, 0.35 (39%) in optB88-vdW and 0.16 (18%) in RPBE. On average rev-vdW-DF2 put the 7 from the gas 0.56 eV (77%) too low, the 5 splittings on the surface 0.29 eV (31%) too low and the 3 recombinations 0.28 eV (22%) too high. In rev-vdW-DF2, 29 differences between them of over 0.2 eV (0.87 on average) were 58% off, and 86% had the right sign. So rev-vdW-DF2 missed our pass mark (0.2 eV and 25%, with differences under 50% off and 85% right in sign). RPBE met it. Trends between faces are barely tested. No measured case had a halogen, a precursor or a large ligand, or was on Mo or a silicide.", "In all 26 whole reactions that were checked against tabulated enthalpies (of metal halides, carbonyls and RuO₄), all four methods put the way from the gaseous precursor to the film too far uphill, by a mean 1.6 to 1.9 eV a molecule (47% to 57% of the mean size). Their spread doesn't show this error, and how it's shared among the steps is unknown.", "A random 162 steps were searched again on PET-MAD alone, about three times as hard and from another seed. In rev-vdW-DF2 its top was over 0.1 eV lower (about 14% of a typical barrier) in 24, and that much higher in 11. Only 10 of the lower ones were converged saddles that lead to the products, and those were at most 0.5 eV lower.", "As a test of the program alone, VASP made r²SCAN+rVV10 single points on the same structures for 1099 steps of smaller fragments without spin. Its barriers differed from our DFT code's by a mean 0.004 eV (0.6% of their mean size), and by at most 0.03."], "outcome": "The top is a saddle that was converged on DFT's forces, with a negative curvature along its mode. DFT relaxations from its two sides gave the structures before and after it. Those could stop at 0.05 eV/Å, so either may be a shelf and no true minimum.", "top_above_the_reactants_eV": {"r²SCAN+rVV10": 0.46, "optB88-vdW": 0.43, "RPBE": 0.42}, "reaction_energy_eV": {"rev-vdW-DF2": -0.06, "r²SCAN+rVV10": -0.16, "optB88-vdW": -0.08, "RPBE": 0.08, "range": "0.24 eV, of values near zero (0.10 eV without RPBE)", "signs": "differ, but only by RPBE's"}, "rates": {"about": "By transition-state theory, at kT/h over the highest in free energy of the top and the two sides, with no tunnelling, diffusion or count of equivalent paths. Where two fragments meet, a constant is per site, and is to be multiplied by both coverages. The adsorbate's atoms vibrate harmonically on a rigid slab, with imaginary modes and those under 50 cm⁻¹ raised to that, which understates the entropy of what is loosely bound.", "°C": [200, 300, 400], "forward": {"rev-vdW-DF2_zero_point_change_to_the_top_eV": -0.02, "rev-vdW-DF2_prefactor_over_the_top_at_300_°C_per_s": "1.1e+13", "log10_rate_constant_per_s": {"rev-vdW-DF2": [8.5, 9.3, 9.9], "r²SCAN+rVV10": [8.4, 9.2, 9.8], "optB88-vdW": [8.7, 9.5, 10.0], "RPBE": [8.7, 9.5, 10.1], "range": [0.3, 0.3, 0.3], "range_without_RPBE": [0.3, 0.3, 0.2]}}, "backward": {"rev-vdW-DF2_zero_point_change_to_the_top_eV": -0.02, "rev-vdW-DF2_prefactor_over_the_top_at_300_°C_per_s": "3.1e+12", "log10_rate_constant_per_s": {"rev-vdW-DF2": [7.3, 8.2, 8.9], "r²SCAN+rVV10": [6.1, 7.2, 8.0], "optB88-vdW": [7.3, 8.2, 8.9], "RPBE": [9.1, 9.7, 10.1], "range": [3.0, 2.5, 2.1], "range_without_RPBE": [1.2, 1.0, 0.9]}}}, "in_rev-vdW-DF2": {"apart": {"Mo(HBr)(NH2)Br2*": "Mo to 4 Mo; Br to 1 Mo (×2); N to 1 Mo", "Mo(NH2)Br2*": "Mo to 3 Mo and 1 N; Br to 2 Mo; Br to 1 Mo; N to 1 Mo", "HBr*": "Br to 1 Mo"}, "along_the_path": {"before": {"eV_against_the_top_on_the_structures_mesh": -0.25, "parting_Mo1–Br2_Å": 2.62, "bonded": "Mo to 4 Mo; Br to 1 Mo (×2); N to 1 Mo"}, "top": {"eV_against_the_top_on_the_structures_mesh": 0.0, "parting_Mo1–Br2_Å": 3.4, "bonded": "Mo to 4 Mo; Br to 1 Mo (×3); N to 1 Mo"}, "after": {"eV_against_the_top_on_the_structures_mesh": -0.11, "parting_Mo1–Br2_Å": 4.21, "bonded": "Mo to 4 Mo; Br to 1 Mo (×3); N to 1 Mo"}}, "at_the_top": {"bonds_to_the_slab_Å": {"Mo1–Mo(s)": [2.49, 2.7, 2.91, 3.21], "Br2–Mo(s)": [3.13], "Br4–Mo(s)": [2.73], "Br5–Mo(s)": [2.68], "N6–Mo(s)": [2.12]}, "own_bonds_Å": {"Br2–H3": 1.49, "Mo1–Br4": 2.58, "Mo1–Br5": 2.67, "Mo1–N6": 2.11, "N6–H7": 1.03, "N6–H8": 1.03}, "bader_charge_e": -0.85, "bader_charges_e": {"Mo1": 0.77, "Br2": -0.18, "H3": 0.07, "Br4": -0.54, "Br5": -0.54, "N6": -1.16, "H7": 0.36, "H8": 0.37}, "work_function_eV": {"clean": 4.15, "with_it": 3.92}, "d_band_centre_of_the_bonded_atoms_when_clean_eV": -0.29, "largest_move_of_a_slab_atom_Å": 0.15, "wavenumbers_cm-1": "56i 36 42 60 64 69 88 101 115 140 146 216 227 248 330 423 496 658 750 770 1481 1985 3312 3399", "structure_Å": "Mo1 0.00 0.00 1.68; Br2 1.87 -2.71 2.53; H3 1.31 -3.39 3.73; Br4 -1.90 -1.60 2.39; Br5 1.87 1.75 2.43; N6 -1.17 1.73 1.94; H7 -2.07 1.52 2.39; H8 -0.72 2.51 2.44; Mo(s) -1.26 -1.01 -0.20; Mo(s) 1.71 1.93 -0.24; Mo(s) -1.21 1.89 -0.17; Mo(s) 1.66 -0.90 -0.25; Mo(s) 1.71 -4.02 -0.31"}}, "run_times": ["a search for a fragment's poses with the learned potential PET-MAD (116 atoms): 2,020 s on 16 vCPUs (Intel Xeon).", "a search for a step's saddles with the learned potential PET-MAD (116 atoms): 5,531 s on 16 vCPUs (Intel Xeon).", "rev-vdW-DF2 search for a saddle and its ends in our DFT code, with the learned potential PET-MAD choosing the steps, 2 runs (116 atoms): 2,648 to 3,133 s each on 16 vCPUs (AMD EPYC, Intel Xeon).", "rev-vdW-DF2 relaxation of a slab in our DFT code (108 atoms): 56 s on 16 vCPUs (AMD EPYC).", "rev-vdW-DF2 single point on a slab in our DFT code, with a search for lower electronic states, 2 runs (108 atoms): 31 to 1,487 s each on 16 vCPUs (AMD EPYC, Intel Xeon).", "r²SCAN+rVV10 single point on a slab in our DFT code, with a search for lower electronic states, 2 runs (108 to 116 atoms): 227 to 457 s each on 16 vCPUs (AMD EPYC, Intel Xeon).", "optB88-vdW single point on a slab in our DFT code, with a search for lower electronic states, 2 runs (108 to 116 atoms): 95 to 354 s each on 16 vCPUs (Intel Xeon).", "RPBE single point on a slab in our DFT code, with a search for lower electronic states, 2 runs (108 to 116 atoms): 102 to 122 s each on 16 vCPUs (AMD EPYC, Intel Xeon).", "searches for saddles and their ends with a learned potential, and not DFT (116 atoms): 36 s on one shared H100.", "rev-vdW-DF2 single point on a slab in our DFT code, with a search for lower electronic states (116 atoms): 302 s on 32 vCPUs (Intel Xeon).", "rev-vdW-DF2 force constants of an adsorbate by finite differences in our DFT code, 2 runs (116 atoms): 861 to 1,766 s each on 16 vCPUs (AMD EPYC)."]}